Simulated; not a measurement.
{"formula": "YCo2Sb2", "space_group": "I4/mmm", "property": "magnetic ground state among collinear orders", "method": {"name": "r²SCAN", "program": "dft", "known_error": "On metals of V to Ni other than oxides and halides in our tests, it told rightly whether a magnet has a net moment or is an antiferromagnet in 82 of 96, made strong magnets' net moments 14% too large on average, and gave moments to 13 of 22 that have no magnetic order. Its competing phases and elements may have used any of our builds. Put on one zero, their energies agreed within 0.13 meV per atom in nine of ten, but about one magnetic run in fifty ended in another state."}, "notes": ["The moments are spins alone, and a site's is that within a sphere whose radius is about 0.4 of its atom's shortest bond.", "The values with spin–orbit coupling rest on a further run, with no atom moved and the spins started along c. All the others leave it out.", "Moments that are too large can reverse the polarisation's sign, as they do in iron.", "r²SCAN puts the magnetic metals Cr, Fe and Co too low in energy beside many of their compounds, so one that has been made can seem unstable, most of all where that element is among its competing phases.", "In our tests r²SCAN made most magnetic metals' net moments too large, a few by over half. A weak moment can be several times too large, and even a large one may not be real."], "caution": "Some of these results are doubtful; see the notes after them.", "structure": {"cell": {"a": 4.254, "c": 10.653}, "sites": [["Y", "2a", 0, 0, 0], ["Co", "4d", 0, 0.5, 0.25], ["Sb", "4e", 0, 0, 0.366]], "relaxed_in": "r²SCAN", "starting_structure": "a guess, made by putting other elements into a known structure and scaling its cell"}, "values": {"magnetic_order": "ferromagnetic", "kind_of_order_is_decided_in_this_method": false, "net_moment_μB_per_formula_unit": 1.75, "magnetisation_T": 0.21, "site_moments_μB": {"Co": 0.97}, "spin_polarisation_at_fermi_level_percent": -2, "with_spin_orbit": {"sizes_of_spin_moments_μB": {"Co": 0.97}, "net_spin_moment_μB_per_formula_unit": 1.74}, "without_it_on_the_same_k_points": {"sizes_of_spin_moments_μB": {"Co": 0.97}, "net_spin_moment_μB_per_formula_unit": 1.74}, "list_of_orders": [{"order": "parallel spins", "energy_meV_per_magnetic_atom": 0}, {"order": "spins opposed in none of the Co–Co pairs at 3.01 Å and all at 5.33 Å", "energy_meV_per_magnetic_atom": 1.9}, {"order": "spins opposed in 1/4 of the Co–Co pairs at 3.01 Å and all at 5.33 Å", "energy_meV_per_magnetic_atom": 31}, {"order": "spins opposed in half of the Co–Co pairs at 3.01 Å and all at 5.33 Å", "energy_meV_per_magnetic_atom": 80}, {"order": "spins opposed in all of the Co–Co pairs at 3.01 Å and all at 5.33 Å (0.6 μB on Co)", "energy_meV_per_magnetic_atom": 190}]}, "ground_state": {"method": "r²SCAN", "program": "dft", "energy_above_hull_meV_per_atom": 239}, "notes_on_the_results": {"notes": ["By their coarse meshes of k-points, the list's energies can be several meV off.", "The polarisation is averaged over about 0.1 eV, and is negative since it favours the minority spin.", "The magnetic order is undecided, since the lowest states are too close to rank with confidence. One of them has opposed spins and no net moment, and the values are for another.", "This is the lowest state found from ten collinear starts. The list's distances and energies, per Co, are from rougher runs with fewer k-points, on the structure relaxed from parallel spins. With the two compared states relaxed and with the full k-points, the best other state lies 2.9 meV per Co higher. The list leaves out further states, from +93 up."]}}